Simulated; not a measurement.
{"formula": "Sc2S3", "space_group": "Fddd", "property": "core-level shift in X-ray photoemission", "of": {"line": "Sc 2p", "reference": "scandium, in space group 194"}, "method": {"name": "r²SCAN without spin–orbit coupling, with a core electron taken out of one atom in a supercell of 60 atoms, and the valence electrons relaxed (ΔSCF). Our own script subtracts the reference crystal's result", "program": "VASP 6.6.1, with our DFT code and pydefect 0.10.1 for a charged supercell's images", "known_error": "In our tests on 31 lines of mostly covalent crystals with a gap and no oxygen or halogen, it missed the measured shifts by 0.3 eV on average, usually too high, and by about 0.9 in diamond, AlN and ZnS, while in ionic oxides most shifts were about 1 eV too high."}, "notes": ["The hole leaves the supercell charged. The screening part includes a correction of +0.27 eV for its periodic images, with the electrons' permittivity of 7.0 to 7.2 that our DFT code gives in r²SCAN.", "Counted from the valence band's top, as the known error's measurements of such crystals are too, a shift tells as much of that top as of the atom's charge. Counted from the Fermi level, as most spectra are, the line would lie higher by up to that top's real distance from the conduction band. The top is r²SCAN's, whose error differs between kinds of state, so a small shift between two crystals with unlike tops may be the functional's.", "The sites of Sc are numbered as the structure lists them, and a value without a site is the mean over its atoms.", "A positive shift is a higher binding energy than the reference's. The initial-state part is from the level's depth in the ground state, and the screening part is positive where the hole is screened less well than in the reference. Satellites, vibrations and surfaces are left out.", "The level's depth is from the crystal's own cell, and the screening part from two runs of the supercell with the same settings, with the hole and without. There the hole's atom is a species of its own, and the others may have softer PAW files.", "The reference was calculated at its measured structure.", "The remaining notes are on the crystal's structure and ground state.", "The gap in r²SCAN is typically 20 to 30% too narrow, by our tests."], "values": {"binding_energy_from_the_valence_band_top_eV": 399.43, "binding_energy_shift_eV": 1.13, "initial_state_part_eV": -0.25, "screening_part_eV": 1.38, "binding_energy_from_the_valence_band_top_by_site_eV": {"Sc1": 399.32, "Sc2": 399.53}, "binding_energy_shift_by_site_eV": {"Sc1": 1.02, "Sc2": 1.23}, "initial_state_part_by_site_eV": {"Sc1": -0.39, "Sc2": -0.12}, "screening_part_by_site_eV": {"Sc1": 1.41, "Sc2": 1.35}, "counted_from": "the valence band's top", "reference_counted_from": "the Fermi level"}, "structure": {"origin_choice": 2, "cell": {"a": 7.414, "b": 10.418, "c": 22.121}, "sites": [["Sc", "16g", 0.125, 0.125, 0.0414], ["Sc", "16g", 0.125, 0.125, 0.3775], ["S", "16e", 0.3654, 0.125, 0.125], ["S", "32h", 0.1166, 0.3702, 0.2056]], "relaxed_in": "r²SCAN", "starting_structure": "a calculated one from the Materials Project"}, "ground_state": {"method": "r²SCAN", "program": "our DFT code", "energy_above_hull_meV_per_atom": 0, "magnetic_order": "none"}, "run_times": {"this_property": ["Our DFT code, r²SCAN DFPT permittivity and Born charges with their ground state (20 atoms, 48 k-points, further k-points of its own for the field's response): 64 s on 16 vCPUs (AMD EPYC).", "pydefect, image-charge correction: 2 s on 4 vCPUs (AMD EPYC).", "Its runs, timed or not, include those on its reference."]}}